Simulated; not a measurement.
{"formula": "CH6Cl6N3Sb", "space_group": "P2_1/c", "property": "electric field gradients and quadrupole couplings", "method": {"name": "r²SCAN+rVV10", "program": "dft", "known_error": "In our tests on 74 crystals, 83 quadrupole couplings of various elements lay typically 10% from the measured ones, and within 25% four times in five, though small ones can be far off."}, "notes": ["The gradients are for atoms at rest. Vzz is the tensor's principal value of largest size. A coupling is the size of eQVzz/h, for the isotope's tabulated quadrupole moment Q (Stone, IAEA, INDC(NDS)-0833, 2021). A site's number counts its element's sites in the structure's order.", "Spin–orbit coupling is left out, which can move the gradients at and beside Sb. In our tests it moved some heavy elements' by next to nothing, and Bi's in Bi₂Se₃ by over half.", "Our tests had no ²H, and no ¹⁴N in a molecule. Where water or a CH₃, NH₃ or NH₄ group turns, a measured coupling is an average, and can be far smaller.", "The remaining notes are on the crystal's structure and ground state.", "In a crystal of molecules, the gap in r²SCAN+rVV10 was typically 35 to 45% narrower than by G₀W₀ in our tests."], "caution": "Some of these results are doubtful; see the notes after them.", "structure": {"cell": {"a": 12.601, "b": 7.991, "c": 11.46, "beta": 105.17}, "sites": [["Sb", "2a", 0, 0, 0], ["Sb", "2d", 0.5, 0, 0.5], ["C", "4e", 0.2387, 0.0227, 0.7267], ["N", "4e", 0.1358, 0.5158, 0.1676], ["N", "4e", 0.2794, 0.1712, 0.7098], ["N", "4e", 0.3004, 0.5868, 0.3018], ["H", "4e", 0.0822, 0.0761, 0.6319], ["H", "4e", 0.1046, 0.628, 0.1815], ["H", "4e", 0.2403, 0.2561, 0.1398], ["H", "4e", 0.2684, 0.6935, 0.3248], ["H", "4e", 0.3556, 0.2051, 0.7568], ["H", "4e", 0.3824, 0.571, 0.3316], ["Cl", "4e", 0.0688, 0.7233, 0.4012], ["Cl", "4e", 0.1121, 0.1993, 0.9309], ["Cl", "4e", 0.1449, 0.5443, 0.6788], ["Cl", "4e", 0.3158, 0.5822, 0.9871], ["Cl", "4e", 0.4578, -0.0018, 0.2831], ["Cl", "4e", 0.4472, 0.2108, 0.9979]], "relaxed_in": "r²SCAN+rVV10", "starting_structure": "a calculated one from the Materials Project"}, "values": {"sites": {"Sb1": {"Vzz_1e21_V_per_m2": 0.97, "asymmetry": 0.92, "isotope": "121Sb", "quadrupole_coupling_size_MHz": 12.8, "highest_NQR_line_MHz": 3.43}, "Sb2": {"Vzz_1e21_V_per_m2": -2.88, "asymmetry": 0.23, "isotope": "121Sb", "quadrupole_coupling_size_MHz": 37.8, "highest_NQR_line_MHz": 11.2}, "C": {"Vzz_1e21_V_per_m2": 2.64, "asymmetry": 0.04}, "N1": {"Vzz_1e21_V_per_m2": -8.93, "asymmetry": 0.27, "isotope": "14N", "quadrupole_coupling_size_MHz": 4.42, "highest_NQR_line_MHz": 3.61}, "N2": {"Vzz_1e21_V_per_m2": -8.81, "asymmetry": 0.27, "isotope": "14N", "quadrupole_coupling_size_MHz": 4.36, "highest_NQR_line_MHz": 3.56}, "N3": {"Vzz_1e21_V_per_m2": -8.82, "asymmetry": 0.27, "isotope": "14N", "quadrupole_coupling_size_MHz": 4.36, "highest_NQR_line_MHz": 3.56}, "H1": {"Vzz_1e21_V_per_m2": 3.59, "asymmetry": 0.2, "isotope": "2H", "quadrupole_coupling_size_MHz": 0.248, "highest_NQR_line_MHz": 0.198}, "H2": {"Vzz_1e21_V_per_m2": 3.66, "asymmetry": 0.19, "isotope": "2H", "quadrupole_coupling_size_MHz": 0.253, "highest_NQR_line_MHz": 0.202}, "H3": {"Vzz_1e21_V_per_m2": 3.63, "asymmetry": 0.19, "isotope": "2H", "quadrupole_coupling_size_MHz": 0.251, "highest_NQR_line_MHz": 0.2}, "H4": {"Vzz_1e21_V_per_m2": 3.67, "asymmetry": 0.19, "isotope": "2H", "quadrupole_coupling_size_MHz": 0.254, "highest_NQR_line_MHz": 0.202}, "H5": {"Vzz_1e21_V_per_m2": 3.66, "asymmetry": 0.19, "isotope": "2H", "quadrupole_coupling_size_MHz": 0.253, "highest_NQR_line_MHz": 0.201}, "H6": {"Vzz_1e21_V_per_m2": 3.67, "asymmetry": 0.19, "isotope": "2H", "quadrupole_coupling_size_MHz": 0.254, "highest_NQR_line_MHz": 0.202}, "Cl1": {"Vzz_1e21_V_per_m2": 23.9, "asymmetry": 0.11, "Vzz_axis": "towards a neighbouring Sb", "isotope": "35Cl", "quadrupole_coupling_size_MHz": 47.3, "highest_NQR_line_MHz": 23.7}, "Cl2": {"Vzz_1e21_V_per_m2": 24.2, "asymmetry": 0.04, "Vzz_axis": "towards a neighbouring Sb", "isotope": "35Cl", "quadrupole_coupling_size_MHz": 47.8, "highest_NQR_line_MHz": 23.9}, "Cl3": {"Vzz_1e21_V_per_m2": 24.7, "asymmetry": 0.08, "Vzz_axis": "towards a neighbouring Sb", "isotope": "35Cl", "quadrupole_coupling_size_MHz": 48.8, "highest_NQR_line_MHz": 24.4}, "Cl4": {"Vzz_1e21_V_per_m2": 25.5, "asymmetry": 0.04, "Vzz_axis": "towards a neighbouring Sb", "isotope": "35Cl", "quadrupole_coupling_size_MHz": 50.3, "highest_NQR_line_MHz": 25.2}, "Cl5": {"Vzz_1e21_V_per_m2": 24.2, "asymmetry": 0.04, "Vzz_axis": "towards a neighbouring Sb", "isotope": "35Cl", "quadrupole_coupling_size_MHz": 47.7, "highest_NQR_line_MHz": 23.9}, "Cl6": {"Vzz_1e21_V_per_m2": 23.8, "asymmetry": 0.06, "Vzz_axis": "towards a neighbouring Sb", "isotope": "35Cl", "quadrupole_coupling_size_MHz": 47.0, "highest_NQR_line_MHz": 23.5}}}, "ground_state": {"method": "r²SCAN+rVV10", "program": "dft", "energy_above_hull_meV_per_atom": 37, "magnetic_order": "none"}, "notes_on_the_results": {"notes": ["By Löwdin's projections, Cl2's p orbital along the axis of Vzz holds 1.52 electrons, and the two across it 1.95 each on average; Cl3's p orbital along the axis of Vzz holds 1.52 electrons, and the two across it 1.94 each on average; Cl4's p orbital along the axis of Vzz holds 1.51 electrons, and the two across it 1.95 each on average. These counts move charge from anions to cations, so they compare only between sites with like neighbours, and to about 0.03 electron. In our tests such counts followed large changes of a gradient, but not always those of about 10%.", "Where the asymmetry is near 1, Vzz's sign and axis say little.", "The remaining notes are on the crystal's structure and ground state.", "The crystal's relaxation moved far from the starting structure."]}, "run_times": {"this_property": ["r²SCAN+rVV10 single point with electric field gradients (68 atoms, 36 k-points): 55 s on 16 vCPUs (Intel Xeon).", "r²SCAN+rVV10 single point (68 atoms, 36 k-points): 71 s on 16 vCPUs (Intel Xeon).", "Together these used 34 vCPU-minutes."]}}